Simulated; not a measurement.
{"material": "ZrGe₂ on AlGaN₂(000-1)", "family": "contacts to nitride semiconductors", "design": {"semiconductor": "AlGaN2", "face": "(000-1)", "contact": "ZrGe2"}, "name": "ZrGe₂ on AlGaN₂(000-1)", "semiconductor": "AlGaN2", "semiconductor_face": "(000-1)", "contact": "ZrGe2", "contact_structure": "C49", "contact_space_group": "Cmcm", "spin": "none, so any magnetic order is left out", "terminating_element": null, "segregated_element": null, "method": "Periodic cells of alternating semiconductor and contact, each with two interfaces and its own orientation of the contact, which takes the strain. The learned potential PET-MAD chose each cell's endings and arrangement. Our DFT code then relaxed all but the semiconductor's middle in r²SCAN (PAW, 480 eV). A barrier joins r²SCAN's Fermi level to the bulk's HSE06 band edges through the electrostatic potential in that middle, with spin–orbit coupling in the valence edge. It is the named face's, and the interface energy is the mean of that face's and the opposite one's. The interface energy is against the bulk semiconductor and the strained contact, whose strain energy is the learned potential's, at the chemical potentials given, which are in the middle of any range that is left free, and against the pure element for any added atoms. That with no reservoir has each cell at the potentials that favour it least, of those that the two crystals allow with the difference between the two mixed elements held as given. A relaxation has settled once its forces are under 0.12 eV/Å and the next step promises under 0.03 eV, or once they are under 0.35 eV/Å and two steps have gained under 0.03 eV.", "check_against_measurements": {"summary": "This method failed its comparison with measurements on such contacts. Against published electron barriers of 13 contacts on GaN and AlN, it was 1.16 eV off (root mean square), though studies of n-type and p-type layers differ by more than that among themselves. Within one study, the difference between two contacts was 1.00 eV off, which is worse than the 0.42 eV of predicting none. AlGaN₂, BN, most compounds and interface energies are unchecked. That comparison came before the search was made to favour stoichiometric faces, and a rerun of most of its cases was still worse than predicting none. The calculated gaps of GaN and AlN are 3.15 and 5.61 eV, against a measured 3.43 (Liu et al., MRS Proceedings) and 6.02 (Physical Review B 82, 075208, 2010). So these values are this method's, and aren't known to be a real contact's.", "properties": {}}, "notes": ["with one cell, the barrier is that of the arrangement found, and another search could give a different one", "across this face the ordered alloy is a stack of pure planes, and each face is tried with only three of its four endings, so which parent compound's layer the contact meets, and a surplus of up to a plane, needn't be a preference", "on this polar face the barrier is rough, as the potential's slope in the semiconductor's middle is followed in a straight line to the face", "every interface is clean and at 0 K; the search lets the outer 3 to 4 Å of each crystal mix, which for a reactive metal can take up most or all of the contact, as that may be only 11 Å thick", "the search is short and can miss the lowest arrangement, and the barriers have no image lowering or band bending", "the k-mesh is shifted to leave out the zone's centre, so states at a band's very edge aren't sampled; a negative barrier means that the Fermi level lies in the band, and its size is rough", "VASP supplied the band edges' small steps from the k-mesh to the true extrema, and the spin–orbit shift", "the two mixed elements' chemical potentials differ as the energies of formation of AlN and GaN do, or as nearly as the contact allows", "in choosing the cells, any more or less N than a stoichiometric face has was priced at whichever end of the semiconductor's range of chemical potentials favours it least", "AlGaN₂ is an ordered crystal, which stands for the alloy with equal parts", "the search could add or remove outer atoms, so the element that meets the contact needn't be the one that usually ends this face"], "electron_barrier_eV": 2.19, "hole_barrier_eV": 1.99, "hse06_band_gap_eV": 4.18, "interface_energy_J_per_m2": 1.1, "interface_energy_with_no_reservoir_J_per_m2": 2.34, "values_are": "means over the cells", "cells_without_a_result": 0, "barrier_standard_error_eV": 0.27, "barrier_standard_error_is": "from the 0.27 eV by which such a contact's cells usually scatter", "chemical_potentials_against_the_elements_eV": {"Al": -2.6, "Ga": -0.65, "N": -0.65, "Zr": -0.94, "Ge": -0.47}, "cells": [{"contact_face": "(010)", "contact_strains_percent": [1.7, -2.3], "area_angstrom2": 42.8, "formula": "Al20Ga20Ge30N43Zr20", "electron_barrier_eV": 2.19, "hole_barrier_eV": 1.99, "interface_energy_J_per_m2": 1.1, "rough_electron_barrier_at_the_opposite_face_eV": 1.52, "k_mesh": [6, 4, 1], "largest_force_eV_per_angstrom": 0.081, "relaxation_settled": true, "thickest_mixed_layer_angstrom": 0.2, "contact_atoms": 50, "contact_atoms_over_3.6_angstrom_from_the_semiconductors": 36, "structure_from_the_learned_potential": {"lattice_angstrom": [[4.718, 2.724, 0.0], [-6.291, 5.448, 0.0], [-0.202, -0.605, 42.878]], "species": ["Zr", "Zr", "Zr", "Ge", "Ge", "Ge", "Ge", "Ge", "Zr", "Zr", "Zr", "Ge", "N", "N", "Zr", "N", "Zr", "Ga", "Ga", "N", "N", "N", "N", "N", "Ga", "Ga", "Ga", "Al", "Al", "Al", "Al", "Al", "N", "N", "N", "N", "N", "Ga", "Ga", "Ga", "Ga", "Ga", "N", "N", "N", "N", "N", "Al", "Al", "Al", "Al", "Al", "N", "N", "N", "N", "N", "Ga", "Ga", "Ga", "Ga", "Ga", "N", "N", "N", "N", "N", "Al", "Al", "Al", "Al", "Al", "N", "N", "N", "N", "N", "Ga", "Ga", "Ga", "Ga", "Ga", "N", "N", "N", "N", "N", "Al", "Al", "Al", "Al", "Al", "N", "N", "N", "N", "N", "Ge", "Zr", "Zr", "Zr", "Ge", "Ge", "Ge", "Ge", "Ge", "Zr", "Zr", "Zr", "Ge", "Ge", "Ge", "Ge", "Ge", "Ge", "Zr", "Zr", "Zr", "Ge", "Ge", "Ge", "Ge", "Ge", "Ge", "Zr", "Zr", "Zr", "Ge", "Ge", "Ge", "Ge", "Ge", "Ge"], "cartesian_positions_angstrom": [[0.914, 2.877, -14.929], [-2.614, 3.792, -14.978], [-1.623, 7.363, -14.916], [-3.993, 6.05, -14.366], [-1.588, 1.474, -13.98], [-0.118, 5.217, -13.697], [0.404, 1.014, -12.727], [-2.397, 5.22, -12.57], [2.808, 2.242, -11.612], [-5.123, 4.228, -11.164], [-2.686, 2.526, -11.522], [-0.383, 4.242, -10.703], [-4.484, 6.293, -9.944], [-1.807, 0.953, -10.028], [0.026, 1.79, -10.237], [-3.463, 3.442, -9.779], [-2.696, 5.302, -9.831], [3.048, 3.614, -8.008], [-3.188, 3.467, -7.823], [1.518, 2.751, -7.314], [-0.028, 5.402, -7.161], [-0.015, 0.089, -7.294], [-3.082, 5.421, -7.397], [-1.573, 2.672, -7.272], [-0.099, 3.684, -8.031], [-4.68, 6.387, -7.862], [-1.362, 6.5, -7.978], [-3.118, 5.446, -5.418], [-1.564, 2.708, -5.369], [-0.008, 5.436, -5.305], [-0.009, 0.02, -5.372], [1.561, 2.732, -5.382], [-4.703, 6.352, -4.861], [-3.137, 3.639, -4.83], [-1.581, 6.371, -4.822], [3.135, 3.625, -4.819], [-0.004, 3.615, -4.798], [-4.718, 6.356, -2.846], [-3.145, 3.632, -2.846], [-1.573, 6.356, -2.846], [3.145, 3.632, -2.846], [0.0, 3.632, -2.846], [-3.145, 5.448, -2.178], [-1.573, 2.724, -2.178], [0.0, 5.448, -2.178], [0.0, 0.0, -2.178], [1.573, 2.724, -2.178], [-3.145, 5.448, -0.286], [-1.573, 2.724, -0.286], [0.0, 5.448, -0.286], [0.0, 0.0, -0.286], [1.573, 2.724, -0.286], [-4.718, 6.356, 0.286], [-3.145, 3.632, 0.286], [-1.573, 6.356, 0.286], [3.145, 3.632, 0.286], [0.0, 3.632, 0.286], [-4.718, 6.356, 2.252], [-3.145, 3.632, 2.252], [-1.573, 6.356, 2.252], [3.145, 3.632, 2.252], [0.0, 3.632, 2.252], [-3.145, 5.448, 2.919], [-1.573, 2.724, 2.919], [0.0, 5.448, 2.919], [0.0, 0.0, 2.919], [1.573, 2.724, 2.919], [-3.141, 5.442, 4.808], [-1.576, 2.731, 4.81], [-0.002, 5.454, 4.808], [0.004, -0.006, 4.81], [1.575, 2.725, 4.813], [-4.709, 6.346, 5.377], [-3.155, 3.634, 5.413], [-1.576, 6.346, 5.413], [3.155, 3.637, 5.37], [-0.004, 3.644, 5.377], [-4.7, 6.336, 7.325], [-0.01, 3.658, 7.325], [3.169, 3.648, 7.317], [-1.577, 6.332, 7.383], [-3.169, 3.642, 7.384], [1.575, 2.726, 7.892], [-1.557, 8.159, 7.988], [-1.577, 2.747, 7.991], [-0.005, 5.443, 8.106], [-3.153, 5.448, 8.109], [1.58, 2.729, 9.733], [-6.258, 5.472, 9.863], [-1.536, 2.743, 9.869], [0.001, 5.391, 10.023], [-3.194, 5.478, 10.029], [3.141, 3.631, 10.272], [1.516, 1.009, 10.503], [0.06, 3.536, 10.503], [-1.581, 6.394, 10.619], [-3.122, 3.605, 10.623], [3.068, 3.577, 12.246], [0.702, 2.213, 12.448], [-1.777, 6.769, 12.732], [-2.924, 3.211, 12.733], [-0.545, 4.474, 13.42], [-4.172, 5.5, 13.425], [1.42, 4.034, 14.921], [0.127, 0.464, 14.921], [-2.365, 4.976, 15.191], [-0.011, 6.337, 15.897], [-1.005, 2.73, 15.907], [2.552, 1.766, 15.911], [-0.52, 4.524, 18.083], [3.137, 3.612, 18.071], [-4.212, 5.428, 18.084], [0.774, 2.251, 18.086], [-1.844, 6.796, 18.075], [-2.894, 3.153, 18.073], [1.303, 4.067, 20.282], [0.249, 0.433, 20.283], [-2.369, 4.975, 20.272], [-1.058, 2.705, 21.042], [2.61, 1.794, 21.045], [-0.008, 6.338, 21.045], [0.779, 2.25, 22.787], [-1.844, 6.794, 22.787], [-2.888, 3.166, 22.787], [3.135, 3.613, 23.56], [-4.205, 5.432, 23.574], [-0.526, 4.524, 23.543], [-1.042, 2.711, 25.741], [2.6, 1.797, 25.762], [0.001, 6.331, 25.744], [0.226, 0.426, 25.772], [-2.333, 4.985, 25.748], [1.3, 4.068, 25.763]]}, "structure_relaxed_in_r2scan": {"lattice_angstrom": [[4.718, 2.724, 0.0], [-6.291, 5.448, 0.0], [-0.108, -0.623, 42.909]], "species": ["Zr", "Zr", "Zr", "Ge", "Ge", "Ge", "Ge", "Ge", "Zr", "Zr", "Zr", "Ge", "N", "N", "Zr", "N", "Zr", "Ga", "Ga", "N", "N", "N", "N", "N", "Ga", "Ga", "Ga", "Al", "Al", "Al", "Al", "Al", "N", "N", "N", "N", "N", "Ga", "Ga", "Ga", "Ga", "Ga", "N", "N", "N", "N", "N", "Al", "Al", "Al", "Al", "Al", "N", "N", "N", "N", "N", "Ga", "Ga", "Ga", "Ga", "Ga", "N", "N", "N", "N", "N", "Al", "Al", "Al", "Al", "Al", "N", "N", "N", "N", "N", "Ga", "Ga", "Ga", "Ga", "Ga", "N", "N", "N", "N", "N", "Al", "Al", "Al", "Al", "Al", "N", "N", "N", "N", "N", "Ge", "Zr", "Zr", "Zr", "Ge", "Ge", "Ge", "Ge", "Ge", "Zr", "Zr", "Zr", "Ge", "Ge", "Ge", "Ge", "Ge", "Ge", "Zr", "Zr", "Zr", "Ge", "Ge", "Ge", "Ge", "Ge", "Ge", "Zr", "Zr", "Zr", "Ge", "Ge", "Ge", "Ge", "Ge", "Ge"], "cartesian_positions_angstrom": [[0.885, 2.914, -14.987], [-2.757, 3.789, -15.029], [-1.722, 7.391, -14.96], [-4.089, 6.076, -14.364], [-1.636, 1.522, -13.989], [-0.258, 5.206, -13.813], [0.351, 1.044, -12.745], [-2.523, 5.218, -12.619], [2.798, 2.264, -11.616], [-5.145, 4.273, -11.192], [-2.79, 2.508, -11.555], [-0.522, 4.246, -11.158], [-4.484, 6.307, -9.992], [-1.81, 1.002, -10.054], [0.018, 1.874, -10.264], [-3.445, 3.483, -9.81], [-2.658, 5.323, -9.888], [3.058, 3.633, -8.021], [-3.183, 3.472, -7.866], [1.546, 2.745, -7.295], [-0.018, 5.401, -7.176], [-0.011, 0.091, -7.304], [-3.096, 5.422, -7.401], [-1.594, 2.674, -7.237], [-0.099, 3.662, -8.058], [-4.68, 6.394, -7.914], [-1.344, 6.504, -8.014], [-3.123, 5.448, -5.437], [-1.57, 2.711, -5.364], [-0.005, 5.437, -5.328], [-0.005, 0.019, -5.392], [1.567, 2.733, -5.391], [-4.704, 6.353, -4.842], [-3.14, 3.644, -4.812], [-1.579, 6.37, -4.819], [3.141, 3.625, -4.8], [-0.001, 3.619, -4.788], [-4.718, 6.356, -2.846], [-3.145, 3.632, -2.846], [-1.573, 6.356, -2.846], [3.145, 3.632, -2.846], [0.0, 3.632, -2.846], [-3.145, 5.448, -2.178], [-1.573, 2.724, -2.178], [0.0, 5.448, -2.178], [0.0, 0.0, -2.178], [1.573, 2.724, -2.178], [-3.145, 5.448, -0.286], [-1.573, 2.724, -0.286], [0.0, 5.448, -0.286], [0.0, 0.0, -0.286], [1.573, 2.724, -0.286], [-4.718, 6.356, 0.286], [-3.145, 3.632, 0.286], [-1.573, 6.356, 0.286], [3.145, 3.632, 0.286], [0.0, 3.632, 0.286], [-4.718, 6.356, 2.252], [-3.145, 3.632, 2.252], [-1.573, 6.356, 2.252], [3.145, 3.632, 2.252], [0.0, 3.632, 2.252], [-3.145, 5.448, 2.919], [-1.573, 2.724, 2.919], [0.0, 5.448, 2.919], [0.0, 0.0, 2.919], [1.573, 2.724, 2.919], [-3.143, 5.442, 4.811], [-1.577, 2.729, 4.817], [-0.004, 5.453, 4.811], [0.002, -0.006, 4.817], [1.576, 2.726, 4.82], [-4.71, 6.347, 5.371], [-3.156, 3.634, 5.403], [-1.577, 6.345, 5.404], [3.155, 3.638, 5.371], [-0.004, 3.644, 5.37], [-4.7, 6.335, 7.329], [-0.009, 3.657, 7.327], [3.164, 3.642, 7.334], [-1.575, 6.332, 7.38], [-3.168, 3.643, 7.379], [1.568, 2.721, 7.89], [-1.553, 8.155, 7.976], [-1.579, 2.749, 7.974], [-0.002, 5.445, 8.089], [-3.148, 5.447, 8.094], [1.565, 2.723, 9.751], [-6.256, 5.48, 9.867], [-1.532, 2.738, 9.863], [-0.004, 5.38, 10.019], [-3.2, 5.482, 10.026], [3.136, 3.627, 10.204], [1.521, 0.999, 10.492], [0.046, 3.539, 10.491], [-1.577, 6.392, 10.61], [-3.126, 3.604, 10.612], [3.08, 3.578, 12.174], [0.725, 2.212, 12.525], [-1.785, 6.762, 12.708], [-2.923, 3.215, 12.699], [-0.539, 4.473, 13.468], [-4.178, 5.489, 13.477], [1.377, 4.034, 14.981], [0.163, 0.468, 14.981], [-2.365, 4.981, 15.198], [-0.007, 6.342, 15.888], [-1.028, 2.728, 15.894], [2.571, 1.775, 15.896], [-0.539, 4.516, 18.086], [3.132, 3.615, 18.08], [-4.207, 5.439, 18.087], [0.771, 2.252, 18.071], [-1.84, 6.801, 18.068], [-2.903, 3.155, 18.07], [1.292, 4.066, 20.275], [0.25, 0.44, 20.274], [-2.37, 4.978, 20.267], [-1.065, 2.705, 21.04], [2.61, 1.799, 21.037], [-0.013, 6.342, 21.04], [0.775, 2.252, 22.786], [-1.85, 6.795, 22.79], [-2.896, 3.164, 22.792], [3.133, 3.614, 23.545], [-4.211, 5.432, 23.551], [-0.536, 4.526, 23.532], [-1.046, 2.719, 25.749], [2.606, 1.798, 25.751], [-0.015, 6.325, 25.75], [0.248, 0.437, 25.758], [-2.36, 4.984, 25.74], [1.292, 4.062, 25.742]]}}], "notes_on_the_results": {"notes": ["the search could add or remove atoms at the chemical potentials given, as if from a reservoir, and the interface energy includes what that gained; had the two crystals been their only source, with pure elements left over or the alloy's proportions shifted, the same cells would give 2.34 J/m², or less if those elements reacted in turn"]}, "run_times": ["structure search with the learned potential PET-MAD (133 atoms): 528 s on 16 vCPUs (Intel Xeon).", "r²SCAN relaxation in our DFT code (133 atoms): 260 s on 16 vCPUs (AMD EPYC).", "r²SCAN single point in our DFT code (133 atoms): 459 s on 16 vCPUs (AMD EPYC)."]}